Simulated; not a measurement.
{"formula": "MnFe", "space_group": "Pmmn", "property": "optical response and colour of a metal", "method": {"name": "r²SCAN", "program": "dft", "known_error": "In our tests on 21 metals, its reflectance near 633 nm missed the measured one by 4 percentage points in the median, but by 19 to 28 in copper, TiN and AuAl₂, and in an earlier test by 38 in VN."}, "notes": ["The spectrum is that of independent particles, without local fields or spin–orbit coupling. The free electrons' damping isn't calculated, but taken as 0.1 eV. The transitions between bands are smeared by 0.1 eV, and their lifetimes, which would smooth peaks and dips, are left out.", "A reflectance is a flat surface's at normal incidence, and the colour is that of its mirror reflection in daylight. They and ε are means over polarisations. The film is free-standing and has that mean ε, and the sunlight is AM1.5G. The sphere is far smaller than the wavelength, and a value for a range is a mean over photon energy.", "These are the figures of the magnetic order that is given, and can change much with that order. The plasma energy and colour can be far off if the moments are false.", "The lowest plasmon is taken as the first energy at which ε₁ rises through zero with an ε₂ under 2, or under 5 if that zero is sharp. The strongest peak of energy loss can lie far higher. Over 8 eV ε₁ often grazes zero, so the plasmon can be many eV wide, and another zero could have counted. Its energy hasn't been tested against measurement.", "The remaining notes are on the crystal's structure and ground state.", "r²SCAN puts the magnetic metals Cr, Fe and Co too low in energy beside many of their compounds, so one that has been made can seem unstable, most of all where that element is among its competing phases.", "r²SCAN can give a metal moments that are too large, or that the real one lacks, and can choose the wrong order.", "r²SCAN's large moments on Mn made several metals' volumes over 5% too large in our tests."], "caution": "The crystal's structure or ground state is in some doubt; see the notes after the results.", "values": {"unscreened_plasma_energy_of_free_electrons_eV": 3.7, "least_unscreened_plasma_energy_over_polarisations_eV": 1.74, "polarisation_of_plasmon_and_onset": "along a", "lowest_plasmon_eV": 15.24, "interband_onset_eV": null, "reflectance_percent": {"450 nm": 55, "550 nm": 55, "633 nm": 59, "650 nm": 60}, "permittivity_at_633_nm": {"ε1": -0.71, "ε2": 26}, "interband_ε2": {"0.5 eV": 12, "0.75 eV": 22, "1 eV": 34, "1.25 eV": 33, "1.5 eV": 42, "2 eV": 24, "3 eV": 20, "5 eV": 8.9}, "plasmonic_quality_−ε1/ε2_at_633_nm": 0.03, "colour_CIELAB": {"L*": 79, "a*": 2, "b*": 0, "C*": 2}, "sunlight_absorbed_by_an_opaque_piece_percent": 42, "daylight_through_a_10_nm_film_percent": 18, "width_of_hyperbolic_range_eV": 0.18, "absorption_of_a_small_sphere_in_water_um2_per_um3": {"400 to 700 nm": 11, "700 to 1350 nm": 3.1}, "mean_interband_ε2_from_800_to_2500_nm": 30}, "structure": {"origin_choice": 2, "cell": {"a": 3.023, "b": 3.972, "c": 4.189}, "sites": [["Mn", "2a", 0.25, 0.25, 0.0199], ["Fe", "2b", 0.25, 0.75, 0.4942]], "relaxed_in": "r²SCAN", "starting_structure": "a calculated one from the Open Quantum Materials Database"}, "ground_state": {"method": "r²SCAN", "program": "dft", "energy_above_hull_meV_per_atom": 48, "magnetic_order": "antiferromagnetic"}, "notes_on_the_results": {"notes": ["The free electrons' plasma energy is 3.70 eV (4.8 along a, 3.9 along b and 1.7 along c). The plasmon is given for light polarised along a, where the crystal conducts best. That polarisation's ε₁ first rises through zero at 0.71 eV, but with an ε₂ of 28 that is too damped to count as a plasmon. The lowest zero that is sharp, or has little loss, is the plasmon at 15.24 eV. By axis, the lowest plasmons are: none under 8 eV (a zero at 0.71 eV is too damped) along a, none under 8 eV (a zero at 0.57 eV is too damped) along b and 7.67 eV (a zero at 0.27 eV is too damped) along c.", "Up to 8 eV, the mean ε₂ of the transitions between bands has a local peak of 42 at 1.5 eV. For light polarised along a, the ε₂ of the transitions between bands is already over 1 at 0.3 eV, the lowest energy that is looked at, so no onset is given. A clear window, in which it stays under 1 just above the plasmon, is looked for only where the plasmon lies under 5 eV.", "At 633 nm, by axis, ε is −4.2 + 24i along a, −6.5 + 25i along b and 8.7 + 27i along c. Depending on the polarisation, it reflects 60% along a, 62% along b and 55% along c, a contrast of 7 points.", "The absorption of a small sphere of it in water has no strong, clear peak between 0.5 and 5 eV, but rises to 59 μm² per μm³ by 5 eV. The sphere's plasmon needs ε₁ near −3.5 and a small ε₂.", "From 0.35 eV to 0.53 eV the crystal is hyperbolic: ε₁ is negative for one polarisation and positive for another, and in both larger in size than ε₂. The loss matters least at 0.39 eV, where ε is −96 + 47i along a, −53 + 36i along b and 19 + 9.7i along c. Its lower end is set by the positive ε₁, and just beyond it ε is 12 + 14i along c. Its upper end is set by the negative ε₁, and just beyond it ε is −30 + 30i along a.", "The remaining notes are on the crystal's structure and ground state.", "The crystal's relaxation began in space group P-6m2 with 2 atoms in the primitive cell, and didn't keep that symmetry.", "Against the structure on which the magnetic orders were first compared, the lowest one's relaxation strains the crystal by up to 15.7% and shifts atoms by up to 0.40 Å."]}, "run_times": {"this_property": ["r²SCAN single point with independent-particle optics (8 atoms, 3,072 k-points, 73 empty bands, spin-polarised): 38 min on 16 vCPUs (AMD EPYC)."]}}